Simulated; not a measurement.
{"formula": "CaBi2SnO6", "space_group": "R3", "property": "second-order optical susceptibility", "method": {"name": "r²SCAN perturbation theory to third order, for the electrons at low frequency with the ions held", "program": "The DFT code, with our own scripts for the figures over directions", "known_error": "In our tests on 17 crystals with gaps over 1.5 eV in r²SCAN, a main entry was typically 15% from the one measured with infrared light and at worst 3 times it, in NaNO₂, and small entries were far rougher."}, "notes": ["The response has local fields but no excitons, and keeps r²SCAN's own gap, which is about 3.8 eV on its k-mesh, though a mesh can miss the band edges.", "d is half of χ⁽²⁾, in Voigt's notation with x along a and z along c. Symmetry, and Kleinman's at low frequency, gives the entries that aren't listed, and all change sign in the inverted crystal.", "A powder's d is Kurtz and Perry's root mean square over orientations, which ignores phase matching. The largest d is a size, without its sign.", "Where a cation has a lone pair, as Pb, Bi and Sn can, r²SCAN can greatly overstate the polar distortion, as it did in PbTiO₃ and Sn₂P₂S₆.", "The tests that give the known error had no compound of Bi.", "The values leave out spin–orbit coupling.", "The remaining notes are on the crystal's structure and ground state.", "With spin–orbit coupling a gap in r²SCAN is usually too narrow, so it needn't be nearer the real one than the gap without."], "values": {"powder_d_pm_per_V": 8.01, "largest_d_with_pump_and_harmonic_polarised_alike_pm_per_V": 10.9, "light_polarised_for_that_d": "at θ = 56° from z and φ = −21° from x", "d_pm_per_V": {"d31": 6.98, "d33": 4.4, "d22": 3.2, "d11": 1.65}, "refractive_indices_for_light_polarised": {"across c": 2.264, "along c": 2.204}, "miller_ratio_pm_per_V": 0.122}, "structure": {"cell": {"a": 5.89, "c": 14.804}, "sites": [["Ca", "3a", 0, 0, 0], ["Bi", "3a", 0, 0, 0.2175], ["Bi", "3a", 0, 0, 0.717], ["Sn", "3a", 0, 0, 0.5082], ["O", "9b", 0.0111, 0.4187, 0.7793], ["O", "9b", 0.033, 0.7551, 0.6069]], "relaxed_in": "r²SCAN", "starting_structure": "a calculated one from the Alexandria database"}, "ground_state": {"method": "r²SCAN", "program": "dft", "energy_above_hull_meV_per_atom": 39, "magnetic_order": "none"}, "notes_on_the_results": {"notes": ["Miller's ratio is the powder's d over the cube of the mean linear susceptibility. The run bounds its own numerical error at 0.03 pm/V in an entry of d.", "The remaining notes are on the crystal's structure and ground state.", "Without spin–orbit coupling, a wide gap in r²SCAN of an oxide of Bi is typically within about 10% of the measured edge of absorption."]}, "run_times": {"this_property": ["r²SCAN DFPT Raman tensors and χ⁽²⁾ with their ground state (10 atoms, 3×3×3 k-mesh, 4×4×4 k-mesh for the density and further k-points of its own for the field's response): 38 s on 16 vCPUs (Intel Xeon)."]}}